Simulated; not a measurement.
{"formula": "Cs4PbBr6", "space_group": "R-3c", "property": "pair of antisites", "of": {"defect": "Cs and Pb on each other's sites", "charge": 0}, "method": {"name": "r²SCAN+rVV10 supercell, relaxed in a fixed cell", "program": "dft", "known_error": "It wasn't checked against measurement; in seven tests a larger cell changed it by up to 0.34 eV, and may change it by more where the two atoms aren't neighbours or leave their sites."}, "notes": ["Two nearby atoms of unlike elements, from among Cs and Pb, were exchanged in a supercell of 66 atoms that repeats every 13.6 Å, and all atoms were relaxed in the fixed cell.", "Only the neutral defect was calculated, though in a crystal with a gap a charged one may cost less.", "An element's sites are numbered in the order in which the structure lists them.", "The values leave out spin–orbit coupling.", "The remaining notes are on the crystal's structure and ground state.", "Without spin–orbit coupling, the gap in r²SCAN+rVV10 of a halide of Tl or Pb is typically about 10% too narrow.", "With spin–orbit coupling a gap in r²SCAN+rVV10 is usually too narrow, so it needn't be nearer the real one than the gap without."], "values": {"energy_to_exchange_two_nearby_atoms_eV": 0.94}, "structure": {"cell": {"a": 13.6, "c": 17.239}, "sites": [["Cs", "6a", 0, 0, 0.25], ["Cs", "18e", 0.377, 0, 0.25], ["Pb", "6b", 0, 0, 0], ["Br", "36f", 0.0297, 0.1948, 0.3979]], "relaxed_in": "r²SCAN+rVV10", "starting_structure": "a measured one from the Crystallography Open Database"}, "ground_state": {"method": "r²SCAN+rVV10", "program": "dft", "energy_above_hull_meV_per_atom": 0, "magnetic_order": "none"}, "notes_on_the_results": {"notes": ["The cheapest pair is Cs1–Pb (4.31 Å), whose exchange takes 0.94 eV.", "The mean distance to the atoms that were nearest to each site goes from 3.55 to 3.11 Å with Pb on Cs1's site and from 3.03 to 3.41 Å with Cs on Pb's site. The distances that shorten by 0.4 Å or more, to under 3.6 Å, are 3 Br–Pb from 3.55 to 2.93 Å. Besides, 3 Br move by 0.9 Å.", "The crystal's gap in r²SCAN+rVV10 is 4.20 eV, and the swap leaves no level deep in it, and no free electrons or holes. Its empty levels lie down to about 0.2 eV under the conduction band.", "A learned potential (PET-OMat) gave DFT its first guesses, and found no other low minimum by pushing the atoms around this pair, leaving aside any in which it goes back. Also relaxed: Cs2–Pb (4.50 Å) from its first guess, 0.40 eV higher; Cs2–Pb (4.50 Å) from a pushed guess, 0.46 eV higher."]}, "run_times": {"this_property": ["The learned potential PET-OMat, relaxations of a supercell with an antisite pair (66 atoms, 2 defect positions): 69 s on 16 vCPUs (AMD EPYC).", "r²SCAN+rVV10 relaxation in a fixed cell, 4 runs (66 atoms, 9 k-points): from 5.3 min (4 steps) to 15 min (6 steps) on 16 vCPUs (Intel Xeon), summing to 38 min.", "r²SCAN+rVV10 single point, 7 runs (66 atoms, 9 k-points): from 92 s to 13 min (spin-polarised) on 16 vCPUs, summing to 56 min.", "r²SCAN+rVV10 single point (22 atoms, 27 k-points): 40 s on 4 vCPUs (Intel Xeon).", "Together these used 26 vCPU-hours.", "Its runs, timed or not, include those on the perfect crystal."]}}